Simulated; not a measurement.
{"formula": "EuPuF6", "space_group": "R-3m", "property": "Mössbauer parameters", "of": {"nucleus": "151Eu"}, "method": {"name": "r²SCAN", "program": "dft", "known_error": "In our tests its isomer shifts missed 26 measured ones by 1.3 mm/s on average, of a range of 14."}, "notes": ["The parameters are for atoms at rest. Velocities are for the γ ray of 21.54 keV. They are calculated without the U, on the structure and in the magnetic order that r²SCAN+U gave. The coupling is eQVzz, for the ground level's tabulated quadrupole moment Q of +903 mb (Stone, IAEA, INDC(NDS)-0833, 2021).", "The isomer shift is against EuF₃, from the density at the nucleus by a straight line that is fitted to the measured shifts of 26 sites. It spreads the shifts of Eu(II) about half as widely again as they are measured. For Eu(III) it has held only in oxides and a fluoride. Beside Cl and Br, r²SCAN left that ion partly divalent, and its shift 4 mm/s too low. We haven't compared this nucleus's calculated couplings with measured ones.", "Spin–orbit coupling is left out, which can move the gradients at and beside Eu and Pu. In our tests it moved some heavy elements' by next to nothing, and Bi's in Bi₂Se₃ by over half.", "The gradients are those of the magnetic state, whose order, uneven filling of the orbitals or slight distortion can give a site a gradient or an asymmetry that the structure's symmetry forbids.", "In a metal, Eu that is really trivalent or of intermediate valence can come out too nearly divalent, with a shift that is several mm/s too low.", "The remaining notes are on the crystal's structure and ground state.", "r²SCAN can make the volume of a compound of divalent Eu 5% too small. It also binds trivalent Eu too weakly, by about 0.6 eV for each Eu atom beyond its usual error, in our test against measurement.", "r²SCAN+U can choose the wrong magnetic order, or give one to a crystal that really has none."], "caution": "The crystal's structure or ground state is in some doubt; see the notes after the results.", "structure": {"cell": {"a": 6.313, "c": 16.251}, "sites": [["Eu", "3a", 0, 0, 0], ["Pu", "3b", 0, 0, 0.5], ["F", "18h", 0.1614, 0.8386, 0.5844]], "relaxed_in": "r²SCAN+U (U = 1 eV on Pu)", "starting_structure": "a calculated one from the Alexandria database"}, "values": {"sites": {"Eu": {"isomer_shift_mm_per_s": -6.0, "quadrupole_coupling_mm_per_s": null}}}, "ground_state": {"method": "r²SCAN+U", "program": "dft", "energy_above_hull_meV_per_atom": 121, "magnetic_order": "ferromagnetic"}, "notes_on_the_results": {"notes": ["At Eu the calculation gives a quadrupole coupling eQVzz of −1.56 mm/s, from Vzz = −1.24 along c and η = 0, with Vzz in 10²¹ V/m².", "No quadrupole coupling is given as a value, since the f shell isn't half full, and this calculation can't be relied on for which of its orbitals are filled.", "No hyperfine field is given, since in our tests at Eu and Gd its contact part was 3 to 8 times the whole measured field.", "The remaining notes are on the crystal's structure and ground state.", "The crystal's relaxation began in space group Fm-3m with 8 atoms in the primitive cell, and didn't keep that symmetry.", "The ground state's moments on plutonium are the spins alone, without the orbital moments that spin–orbit coupling brings. The real moments on plutonium, and their order, may be quite different, or they may vanish.", "Its Eu has a moment of about 6 μB, which marks it as trivalent, or nearly so. The real trivalent ion has no moment in its ground state, since its orbital moment, which is left out here, cancels its spin. r²SCAN+U also puts its one empty majority-spin 4f level at or just above the Fermi level, which closes any real gap or makes it far too narrow.", "The electrons with a U may settle in several states, and this is the lowest that a search found in this cell. An order of f orbitals can distort a crystal far more here than it really does.", "r²SCAN puts europium's filled 4f states too high, which often closes a gap, and then makes its magnetic order unreliable. In that functional the crystal's electrons nearly fill whole bands, so the real one may well be a semiconductor.", "Spin–orbit coupling takes the ground state's density of states at the Fermi level from 1.02 to 0.24 per eV per atom. So large a change may come from a sharp peak, and is then unreliable."]}, "run_times": {"this_property": ["r²SCAN single point (8 atoms, 4×4×4 k-mesh, spin-polarised): 50 s on 4 vCPUs (AMD EPYC).", "r²SCAN single point (8 atoms, 8×8×8 k-mesh, spin-polarised): 37 s on 16 vCPUs (Intel Xeon).", "r²SCAN single point with electric field gradients, 2 runs (8 atoms, spin-polarised): 43 s (1,024 k-points) and 1.9 min (13×13×13 k-mesh) on 16 vCPUs.", "Together these used 56 vCPU-minutes."]}}